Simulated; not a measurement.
{"formula": "PbTe", "space_group": "Fm-3m", "property": "point defect", "of": {"defect": "interstitial Pb"}, "method": {"name": "DD-RSH-CAM supercell at one k-point, with the atoms relaxed from where r²SCAN+rVV10 left them after a search in PBEsol, and corrected for its size, with r²SCAN+rVV10's changes of energy in a larger supercell of 128 atoms", "program": "VASP 6.6.1, with our DFT code for the band gap and the permittivities, and pydefect 0.10.1 for the correction", "known_error": "This sort of defect wasn't checked systematically, but donors' levels deeper than 0.1 eV were 0.4 eV from measured ones on average, and anion vacancies' 0.2 eV; those tests had no larger supercell and no relaxation in the hybrid."}, "notes": ["Charges from +4 to 0 were calculated, in a supercell of 54 atoms whose images lie 13.8 Å apart. There, at one mean-value k-point, away from Γ, VASP relaxed nine defect structures with PBEsol, and then, with r²SCAN+rVV10, the best at each charge that the defect held. A relaxation stops, often at its first step in the second functional, once it is predicted to gain under 4 meV more in the first or 8 meV in the second, and that gain is counted. One that runs out of steps may have up to 50 meV left. The size correction (after Kumagai and Oba) uses a static permittivity of over 200.", "Only the nearest neighbours are listed, so longer bonds may be left out.", "A shallow level's depth isn't the hybrid's own, since the model takes its mass and permittivity from the study in r²SCAN.", "The remaining notes are on the crystal's structure and ground state.", "The ground state's two gaps alone don't show whether spin–orbit coupling has inverted the bands.", "Without spin–orbit coupling, the gap in r²SCAN+rVV10 of a compound of Pb, Bi or Po can be far wider than the real one, as it is in PbTe and Bi₂Te₃.", "With spin–orbit coupling a gap in r²SCAN+rVV10 is usually too narrow, unless the bands are inverted, so it needn't be nearer the real one than the gap without."], "caution": "Some of these results are doubtful; see the notes after them.", "structure": {"cell": {"a": 6.492}, "sites": [["Pb", "4a", 0, 0, 0], ["Te", "4b", 0.5, 0.5, 0.5]], "relaxed_in": "r²SCAN+rVV10", "starting_structure": "a measured one from the Crystallography Open Database"}, "values": {"host_band_gap_eV": 0.93, "stable_charges": [2, 1, 0], "further_charges_may_be_stable": true, "transition_levels": [{"charges": "+2/+1", "above_valence_band_eV": 0.93, "below_conduction_band_eV": 0.0, "kind": "shallow donor"}, {"charges": "+1/0", "above_valence_band_eV": 0.93, "below_conduction_band_eV": 0.0, "kind": "shallow donor"}]}, "ground_state": {"method": "r²SCAN+rVV10", "program": "our DFT code", "energy_above_hull_meV_per_atom": 0, "magnetic_order": "none"}, "notes_on_the_results": {"notes": ["VASP then relaxed the perfect cell and five of the defect's structures in DD-RSH-CAM, on the same lattice but without dispersion forces. The perfect cell's atoms hardly moved. The valence-band top is the perfect cell's highest level, moved by r²SCAN's step from its k-point to the true top, and the gap of 0.9 eV is DD-RSH-CAM's by our DFT code. These values leave out spin–orbit coupling, which narrows the ground state's gap by 0.93 eV. DD-RSH-CAM's share of exact exchange falls from 100% at short range to 4% at long range, which is the inverse of the crystal's electronic permittivity, and is half way between at 0.4 Å.", "With r²SCAN+rVV10, VASP also relaxed the states that are stable or nearly so in a larger supercell, of 128 atoms whose images lie 18.4 Å apart, and corrected them likewise. That changed their energies by +0.06 eV at +4, −0.02 eV at +3, −0.04 eV at +2, 0.00 eV at +1 and −0.11 eV at 0. DD-RSH-CAM wasn't run in that cell, and its energies at those charges are given the same changes.", "As the Fermi level rises through the gap, the defect's charge goes from +2 to +1, then 0. (+2/+1) is shallow: no deeper state of its electron was found, and a hydrogen-like model with a calculated band mass of 0.19 free-electron masses binds it by under 0.01 eV. (+1/0) is shallow: no deeper state of its electron was found, and a hydrogen-like model with a calculated band mass of 0.19 free-electron masses binds it by under 0.01 eV. No negative state was found to be stable in the gap.", "Counting from the valence-band top, the study from r²SCAN+rVV10's energies, in HSE06's gap of 1.1 eV, has (+2/0) at 1.05 eV. That puts (+2/0) 0.10 eV below HSE06's conduction-band bottom. Not all of that study's levels are settled.", "At a charge of +2, it has 4 Te at 3.04 to 3.11 Å and 4 Pb at 3.23 to 3.31 Å.", "At a charge of 0 it can rearrange, but the best such structure that was found misses being stable by 0.00 eV where it comes nearest: it has 4 Te at 2.95 to 3.32 Å and 4 Pb at 3.10 to 3.49 Å.", "The defect's own relaxation in DD-RSH-CAM gained 0.01 eV at +4, 0.01 eV at +3, 0.01 eV at +2, 0.01 eV at +1 and 0.02 eV at 0.", "No run was made at a negative charge, since the search stops where PBEsol shows no level of the defect's own for more electrons, so such a state isn't ruled out. Not every starting structure settled in the search for a distortion that traps an electron at a charge of +4, so a lower state at a charge of +3 may have been missed."]}, "run_times": {"this_property": ["Our DFT code, r²SCAN DFPT permittivity and Born charges with their ground state (2 atoms, 7×7×7 k-mesh, 11×11×11 k-mesh for the density and further k-points of its own for the field's response): 60 s on 4 vCPUs (Intel Xeon).", "Our DFT code, RPA@r²SCAN dielectric matrix at one q-point with its ground state (2 atoms, 2×2×2 k-mesh, 614 empty bands, 150 eV screening cutoff): 5 s on 4 vCPUs (AMD EPYC).", "Our DFT code, DD-RSH-CAM single point (2 atoms, 6×6×6 k-mesh): 9 s on 16 vCPUs (AMD EPYC).", "Our DFT code, DD-RSH-CAM's screened stand-in single point with band energies (2 atoms, 6×6×6 k-mesh, bands at 1 k-point): 13 s on 16 vCPUs (AMD EPYC).", "Our DFT code, r²SCAN single point, 2 runs (2 atoms): 3 s (8×8×8 k-mesh) and 6 s (5×5×5 k-mesh) on 4 vCPUs (Intel Xeon).", "Our DFT code, r²SCAN single point with band energies, 3 runs (2 atoms): from 3 s (5×5×5 k-mesh, bands at 47 k-points) to 5 s (5×5×5 k-mesh, bands at 13 k-points) on 4 vCPUs, summing to 12 s.", "Our DFT code, HSE06 single point with band energies (2 atoms, 6×6×6 k-mesh, bands at 1 k-point): 8 s on 16 vCPUs (AMD EPYC).", "Our DFT code, r²SCAN DFPT Γ-point phonons, permittivity and Born charges with their ground state (2 atoms, 7×7×7 k-mesh, 11×11×11 k-mesh for the density and further k-points of its own for the field's response): 38 s on 4 vCPUs (AMD EPYC).", "Our DFT code, r²SCAN DFPT Γ-point phonons with their ground state (2 atoms, 11×11×11 k-mesh): 12 s on 4 vCPUs (AMD EPYC).", "pydefect, finite-size charge corrections, 20 runs: 2 s each on 4 vCPUs, summing to 40 s.", "Its runs, timed or not, include those on the perfect crystal, and the semilocal search for the defect's structures."]}}